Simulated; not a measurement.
{"film": "amorphous Sn–Zn oxide (Sn:Zn = 2:1)", "defect": "one added H", "series": "Added H atoms in amorphous Sn–Zn oxide (Sn:Zn = 2:1), from site to site", "method": "Plane-wave PAW DFT in our DFT code, at the one k-point (¼, ¼, ¼) and at the film's own fixed lattice. r²SCAN found the structures, with the middle of a smooth cutoff at 330 eV in the searches and then at 540 eV. HSE06, DD-PBE0 and HISS are single points at those structures, at 510 eV. DD-PBE0 has 1/ε∞ = 0.261 of exact exchange, by the film's calculated ε∞, and HISS is a double range-separated hybrid. An even number of electrons was relaxed without spin, and then tested for a lower magnetic state in r²SCAN, but in the hybrids only at saddles with a narrow gap. \"HSE06, relaxed\" is no single point, but has each structure converged again in HSE06. At each charge DFT relaxed starting structures about the site, and for a full shell that stayed there a learned potential proposed more. The lowest form at the site was taken, which needn't be the lowest in the cell. Where hops were searched, it then settled, step by step, into any lower minimum that it reaches with its electrons kept, either over less than 0.2 eV or, if that minimum is no hop away, by a way no higher than its lowest hop. Values are for the settled form unless they say otherwise. H was searched throughout one sphere, of radius 3.5 Å about an O, so its forms lie at different places. At +1 it's a hydroxyl. At −1 it was searched as H⁻ on metal, and separately as a hydroxyl beside two electrons that metals trap within 4.2 Å of the H, and a level takes the lower of those in each method unless it says otherwise. That second search mostly began by drawing two metals together as the O between them made way, or by making room for a lone pair on any Sn, Sb or Ge. It had no learned potential, hops or settling, so how fast its form arises is unknown, and charge 0 wasn't started from it. A formation energy has the Fermi level at the conduction edge, counts O from ½O₂ and H from ½H₂ at rest, and has Kumagai and Oba's correction for a charge's images. A level (q/q′) is the Fermi level at which those charges tie. Levels are counted from the same method's conduction edge in the perfect cell, with its atoms at rest, so a negative one is in the gap and a positive one in the band. That edge is at Γ, from a 2×2×2 mesh. Electrons that spread over more than a quarter of the atoms are the band's, and give no value. Atoms' shares and charges, lengths and harmonic wavenumbers are r²SCAN's. A free energy adds the ideal gas and three modes for each atom that comes or goes, and no other change in the film's vibrations or edges. To see whether the glass itself had relaxed, each full shell's form was undone, with any missing O put back in the best of up to 25 holes. A form one hop away wasn't, and may include such a gain. It's the end of one of the lowest few hops, and others may end lower. A metal counts as bonded to O and to H within 2.6 and 2.35 Å for Sn and 2.5 and 2.25 Å for Zn. A bond to O is broken or made if it passes that by 0.15 Å on both sides. Coordinates are in Å from the O, the vacant site, the H or the middle of two H.", "film's_making": "The film is modelled by 6 cubic and periodic cells of 152 atoms, with no surface and no hydrogen of their own. They're fully oxidised (Sn at +4, Zn at +2), so no cation dopes them, and they have no carriers. A learned potential cooled each from a melt, at 30 K/ps from 1,900 to 700 K, at no pressure. Its cations began mixed at random, and cells so small can't show whether they would separate. r²SCAN relaxed the cells to zero pressure, though a cube keeps a shear stress, mostly of 1 to 2 GPa, and aged them: it put a vacancy (neutral, and +2) or a proton at each O, or a hydride beside each metal atom, relaxed, undid that and relaxed again, and kept forms that were over 0.04 eV lower with no O–O or metal–metal bond. A wider search can still find lower ones. A sputtered or ALD film isn't made so, and its structure may differ.", "known_errors": "A random sample of defects was repeated, across some tens of amorphous oxides of In or Sn with various other cations. At the same structures, 34 r²SCAN levels differed in VASP by 0.03 eV, and 70 formation energies by 0.05 (root mean squares; 2 and 4% of the gap). From each method's conduction edge, 136 levels lay on average 0.53 eV higher in r²SCAN than in the RPA with G₀W₀'s edge, and 0.38 higher in HSE06 (20 and 14% of G₀W₀'s gap). DD-PBE0's and HISS's differed from the RPA's by 2 and 4% of it (root mean squares), though their gaps are 19 and 23% wider. None of those was a one-electron level, or that of a hydroxyl's own search. At 16 sites in ten oxides with other cations than In, Ga and Zn, about 50% more starts were added to r²SCAN's search for a hydroxyl at −1. Fourteen kept their energy within 0.05 eV. One came out 0.09 eV higher, and one 0.74 lower, which lowers its level by about a third of r²SCAN's gap. The following tests are of the same methods in amorphous In–Ga–Zn oxides. At 34 sites r²SCAN's search was repeated with twice the effort and another seed. Of their 60 forms, 49 kept their energy within 0.05 eV. Seven came out lower, by up to 0.4 eV (about 30% of r²SCAN's gap), and four higher, by up to 0.75. Forms in five compositions were relaxed again in cells eight times as large, in r²SCAN at the lower cutoff and with no new search. Some bare vacancies then gave their electrons to the band, and fell by 0.4 to 1.5 eV (30% of r²SCAN's gap or more), so the small cell can hold forms that a film wouldn't. They were all three neutral ones whose filled level lay within 0.3 eV of the conduction edge, three of 13 from there to 0.7, and seven of nine at +1 within 0.6, but none of 13 deeper forms. With electrons kept at the defect, 39 levels moved by 0.05 eV (root mean square; 4% of that gap), and 81 formation energies by 0.06, but 20 others, in which more than five atoms move over 0.5 Å, by 0.18 (15%). Those tests were made before the hydroxyl was searched at −1. With about twice the starts its energy stayed within 0.05 eV at 17 of 24 sites, fell at six, by up to 0.3 eV (about 25% of r²SCAN's gap), and rose at one, by 0.4. A site then also starts from the whole cell's other minima, which lowered about one in eight, by a median of 0.3 eV and up to 1.2. Others may be missed by as much. In cells eight times as large, 20 forms with two electrons trapped beside one H were relaxed again too. Five of the nine whose filled level lay over r²SCAN's conduction edge or within 0.3 eV of it gave them to the band, but none of 11 deeper ones. With their electrons kept, their levels moved by 0.05 eV (root mean square; 3% of r²SCAN's gap). With the hydroxyl, 13 r²SCAN levels differed in VASP by 0.02 eV (2% of the gap), and 11 lay on average 0.57 eV over the RPA's, HSE06's 0.36 over, DD-PBE0's 0.04 under and HISS's 0.06 over (19, 12, 1 and 2% of G₀W₀'s gap). The correction for images puts its whole charge at the H, which by a model of two point charges lowers its level by about 0.02 eV.", "lab_check": "Nothing that this method gives for defects in this film has been checked against measurements. Against six measured amorphous oxides with Sn or Mg, HSE06's gaps were on average 31% too narrow, and HISS's and DD-PBE0's 12 and 15% off (root mean squares). What follows is of the same method in oxides of In, Ga and Zn alone. We found no measured thermodynamic level or formation energy of this defect in an amorphous film, so those and their trends with composition are unchecked. r²SCAN and HSE06 make H a shallow donor in crystalline ZnO, In₂O₃ and β-Ga₂O₃, as H or muonium is observed to be, while DD-PBE0 and HISS put its (+1/−1) level 0.3 eV under β-Ga₂O₃'s conduction edge. In dense amorphous InGaZnO₄ each method makes the lowest H⁺ stabler than the lowest H⁻ up to the conduction edge, in all eight cells, and in HSE06 no neutral atom was stable at any of 58 sites, as measured carriers and muons imply. A hydroxyl beside two trapped electrons, which was searched after that check, is stabler than the cell's lowest H⁺ at the edge in one of them in DD-PBE0 and HISS, and in none in r²SCAN or HSE06. With no bar set, H⁻'s filled level there (at the 50 or so sites where it stood out from the valence band) was on average 27% shallower in HSE06 than a measured state that grows with H but may be OH's, and 3 to 6% deeper in HISS and DD-PBE0. Five of hydrogen's harmonic wavenumbers in crystalline ZnO and In₂O₃ were 5.3% from measured ones in r²SCAN (root mean square, with the stretches' anharmonicity taken out), which just misses our bar of 5%. HSE06's gap of amorphous InGaZnO₄ is 21% under measured ones, and DD-PBE0's and HISS's are 8 to 9% over.", "cell": {"atoms": "Sn38 Zn19 O95", "side_Å": 12.23, "film's_density_g/cm³": 6.33}, "site": "cell 4, site 80, an O that was chosen at random, apart from its cell's others", "cell's_gap_eV": {"r²SCAN": 1.15, "HSE06": 2.21, "DD-PBE0": 3.02, "HISS": 3.21, "HSE06, relaxed": 2.28}, "calculated_static_permittivity_in_the_correction": 14.4, "charges": [{"charge": "+1", "starting_structures": "58, of which 10 went to another place or bonding", "hydrogen_is": "a hydroxyl", "hydrogen": [{"nearest_O_Å": 1.001, "next_O_Å": 1.65, "between_those_O_Å": 2.65, "nearest_O's_metals": "Zn at 1.98 Å (4 O), Sn at 2.04 Å (6 O), Zn at 2.47 Å (5 O)", "Bader_charge_e": 0.63}], "from_the_chosen_site_Å": 2.78, "film's_change": {"furthest_move": "Zn by 0.91 Å", "move_over_0.5_Å": "1 Zn", "bonds_broken": "1 Zn–O", "bonds_made": "2 Zn–O"}, "atoms_within_3.5_Å_xyz": "H 0.00 0.00 0.00; O 0.38 0.87 -0.32; O -0.59 -1.46 0.48; Sn 2.06 1.03 0.84; O 1.26 -0.55 2.06; O -1.65 1.08 1.57; Zn 0.68 0.87 -2.27; Zn -1.98 1.55 -0.37; O 0.35 -1.14 -2.26; Sn -1.35 -1.94 -1.40; O -2.54 -0.09 -1.33; Sn -0.37 0.56 3.01; O 0.94 1.99 2.23; Sn 0.93 -2.50 1.69; O 3.08 -0.68 -0.21; O -1.03 1.62 -2.80", "H's_wavenumbers_cm⁻¹": [3000, 1283, 954], "formation_energy_eV": {"r²SCAN": -1.36, "HSE06": -1.21, "DD-PBE0": -0.87, "HISS": -0.79, "HSE06, relaxed": -1.17}, "of_which_the_images'_correction_in_r²SCAN_eV": 0.08}, {"charge": "0", "searched_without": "any start from the hydroxyl beside trapped electrons, which with one electron may be a form too, and the lowest", "starting_structures": "2, of which 2 gave electrons to the conduction band", "no_form": "r²SCAN found none here, and the hybrids weren't tried."}, {"charge": "−1", "searched_as": "H⁻ on metal", "starting_structures": "45, of which 19 gave electrons to the conduction band and 2 went to another place or bonding", "hydrogen_is": "H on metal", "hydrogen": [{"nearest_O_Å": 2.396, "its_metals": "Sn at 1.74 Å (5 O), Zn at 2.03 Å (4 O)", "Bader_charge_e": -0.4}], "from_the_chosen_site_Å": 2.51, "film's_change": {"furthest_move": "O by 0.63 Å", "move_over_0.5_Å": "1 O", "bonds_broken": "1 Sn–O and 1 Zn–O", "bonds_made": "2 Sn–O"}, "atoms_within_3.5_Å_xyz": "H 0.00 0.00 0.00; Sn -0.73 1.36 -0.80; Zn 1.22 -0.82 1.41; O 1.07 1.14 1.81; O 0.46 -2.40 0.35; O 1.95 -0.79 -1.34; O -0.66 -0.16 -2.40; Sn 0.29 -1.96 -1.70; O -1.63 1.83 1.06; O -1.50 -0.89 2.10; O 1.08 2.42 -0.83; O -2.62 0.47 -0.82; Sn -3.05 0.33 1.20; Sn 2.55 1.21 -1.77; O -1.80 -2.37 -1.68; Sn -0.37 2.35 2.54", "H's_wavenumbers_cm⁻¹": [1764, 915, 678], "highest_filled_Kohn–Sham_level_with_over_8%_on_H,_where_near_or_over_the_valence_edge_eV": {"r²SCAN": -0.8, "HSE06": -1.64, "DD-PBE0": -2.43, "HISS": -2.48, "HSE06, relaxed": -1.71}, "formation_energy_eV": {"r²SCAN": 1.57, "HSE06": 1.47, "DD-PBE0": 1.11, "HISS": 1.01, "HSE06, relaxed": 1.42}, "of_which_the_images'_correction_in_r²SCAN_eV": 0.09, "to_add_for_a_free_energy_eV": {"for its H, against 0.05 bar of H₂": {"100 °C": 0.32, "250 °C": 0.45}}}, {"charge": "−1", "searched_as": "a hydroxyl beside two trapped electrons", "starting_structures": "125, of which 90 gave electrons to the conduction band, 5 went to another place or bonding and 4 trapped their charge elsewhere in the film", "hydrogen_is": "a hydroxyl", "hydrogen": [{"nearest_O_Å": 0.987, "next_O_Å": 1.83, "between_those_O_Å": 2.74, "nearest_O's_metals": "Sn at 2.13 Å (6 O), Sn at 2.13 Å (6 O), Sn at 2.52 Å (6 O)", "Bader_charge_e": 0.62}], "trapped_electrons": {"of_the_highest_filled_level": "Sn with 4 O has 23% (and gains 0.98 e), Zn with 4 O has 11% (and gains 0.17 e)", "closest_of_those_metals": "Sn–Zn at 2.86 Å, against 3.26 in the perfect film"}, "from_the_chosen_site_Å": 2.7, "film's_change": {"furthest_move": "O by 2.91 Å", "move_over_0.5_Å": "9 O, 3 Zn and 3 Sn", "bonds_broken": "8 Sn–O and 4 Zn–O", "bonds_made": "10 Sn–O and 5 Zn–O"}, "atoms_within_3.5_Å_xyz": "H 0.00 0.00 0.00; O 0.17 -0.96 -0.17; O -0.80 1.36 0.93; O 2.10 -0.22 1.38; Sn -1.23 -1.91 1.13; O -1.51 0.20 -2.03; Sn -0.48 -1.58 -2.10; O -0.37 -0.87 2.72; Sn 0.30 1.25 2.59; Zn -1.64 2.07 -1.26; Sn 2.67 1.30 0.03; Sn 2.00 -2.15 1.09; O -1.87 -2.40 -0.81; O -2.86 -0.70 1.19; O 1.35 -0.83 -2.77; O 1.75 2.37 1.56; Zn 1.62 1.27 -2.64; O 0.28 -3.26 0.98", "H's_wavenumbers_cm⁻¹": [3320, 1009, 901], "trapped_electrons'_Kohn–Sham_level_eV": {"r²SCAN": -0.77, "HSE06": -1.46, "DD-PBE0": -2.21, "HISS": -2.13, "HSE06, relaxed": -1.52}, "formation_energy_eV": {"r²SCAN": 1.16, "HSE06": 1.01, "DD-PBE0": 0.67, "HISS": 0.83, "HSE06, relaxed": 0.93}, "of_which_the_images'_correction_in_r²SCAN_eV": 0.02, "relaxed_at_+1,_in_r²SCAN_at_the_lower_cutoff": {"over_the_form_given_at_+1_eV": 2.39, "film's_furthest_atom_from_its_first_place_Å": 3.12}}], "level_(+1/−1)_from_the_conduction_edge_eV": {"r²SCAN": 1.26, "HSE06": 1.11, "DD-PBE0": 0.77, "HISS": 0.81, "HSE06, relaxed": 1.05}, "that_level_with_each_form_at_−1_eV": {"searched as H⁻ on metal": {"r²SCAN": 1.47, "HSE06": 1.34, "DD-PBE0": 0.99, "HISS": 0.9, "HSE06, relaxed": 1.3}, "searched as a hydroxyl beside two trapped electrons": {"r²SCAN": 1.26, "HSE06": 1.11, "DD-PBE0": 0.77, "HISS": 0.81, "HSE06, relaxed": 1.05}}, "stable_charge_at_the_conduction_edge,_before_any_hop": {"r²SCAN": "+1", "HSE06": "+1", "DD-PBE0": "+1", "HISS": "+1", "HSE06, relaxed": "+1"}, "those_methods_agree_on_it": true, "notes": ["In the second form at −1, the film doesn't go back once the defect is undone, but in r²SCAN stays 2.05 eV over where it began."], "note_on_the_runs": "A run of rough relaxations has up to four, with the time of all and the steps of the longest.", "run_times": ["rough r²SCAN relaxations of a search, in our DFT code, 66 runs (152 to 153 atoms): 48 to 1,404 s each on 4 vCPUs (AMD EPYC, AMD EPYC 9755, Intel Xeon).", "relaxations with a learned potential, and not DFT, 2 runs (153 atoms): 6 to 7 s each on one shared H100.", "r²SCAN relaxation and single point, in our DFT code, 6 runs (152 to 153 atoms): 144 to 393 s each on 8 vCPUs (AMD EPYC, Intel Xeon).", "single points in HSE06, DD-PBE0, HISS, with the search for lower states, in our DFT code, 4 runs (152 to 153 atoms): 35 to 50 s each on one H100.", "HSE06 relaxation and single point, in our DFT code, 4 runs (152 to 153 atoms): 19 to 25 s each on one H100.", "r²SCAN force constants by finite differences, in our DFT code, 3 runs (153 atoms): 255 to 614 s each on 8 vCPUs (AMD EPYC, Intel Xeon).", "the molecule H₂ in each method, in our DFT code (2 atoms): 115 s on 8 vCPUs (AMD EPYC 9755).", "single points in r²SCAN, HSE06, DD-PBE0, HISS, with the search for lower states, in our DFT code (152 atoms): 96 s on one H100.", "single points in HSE06, with the search for lower states, in our DFT code (152 atoms): 32 s on one H100."]}